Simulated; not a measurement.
{"formula": "Y4TiSi2O9F6", "space_group": "Cmcm", "property": "vacancy", "of": {"defect": "O vacancy", "site": ["O", "16h", 0.0942, 0.1268, 0.5573], "charge": 0}, "method": {"name": "r²SCAN supercell, relaxed in a fixed cell", "program": "dft", "known_error": "In 25 pure metals the vacancy's energy was 0.3 eV from the measured one on average and up to 1.1 eV off, and O's in twelve oxides 0.8 eV and up to 1.9; no alloy or metallic compound was checked, and of magnetic compounds only two oxides, whose O vacancies were 0.3 and 0.9 eV too high."}, "notes": ["It is in a supercell of 88 atoms that repeats every 10.6 Å.", "In the compound the chemical potential of O is at most its element's, and wherever it is lower, the vacancy costs less by as much.", "Only the neutral defect was calculated, though in a crystal with a gap a charged one may cost less.", "An element's sites are numbered in the order in which the structure lists them.", "The remaining notes are on the crystal's structure and ground state.", "In a wide-gap oxide of Ti, V, Nb, Ta, Mo or W, the gap in r²SCAN is typically 0 to 15% below the measured edge of absorption, by our tests."], "values": {"formation_energy_with_its_atom_put_in_its_element_eV": 6.26, "the_same_with_no_atom_moved_eV": 6.58, "element_as": "O₂ molecules", "change_of_net_moment_muB": 0.0}, "structure": {"cell": {"a": 14.89, "b": 10.583, "c": 7.05}, "sites": [["Y", "8g", 0.1301, 0.2071, 0.25], ["Y", "8g", 0.1462, 0.5645, 0.25], ["Ti", "4a", 0, 0, 0], ["Si", "8g", 0.157, 0.8797, 0.25], ["O", "4c", 0, 0.0631, 0.25], ["O", "8g", 0.2086, 0.0147, 0.25], ["O", "8g", 0.2189, 0.7533, 0.25], ["O", "16h", 0.0942, 0.1268, 0.5573], ["F", "4c", 0, 0.3042, 0.25], ["F", "4c", 0, 0.5898, 0.25], ["F", "16h", 0.1417, 0.3873, 0.0618]], "relaxed_in": "r²SCAN", "starting_structure": "a calculated one from the Materials Project"}, "ground_state": {"method": "r²SCAN", "program": "dft", "energy_above_hull_meV_per_atom": 0, "magnetic_order": "none"}, "notes_on_the_results": {"notes": ["Of the sites that DFT relaxed, the cheapest is O4.", "Relaxing moves the nearest atom, Si, by 0.23 Å inwards.", "The crystal's gap in r²SCAN is 3.29 eV, and the vacancy leaves 2.0 electrons in it, about 2.0 eV above the valence band.", "A learned potential (PET-OMat) gave DFT its first guesses, and found no other low minimum by pushing the atoms around this vacancy. Also relaxed: O2, 0.03 eV higher (its largest move is Si's 0.22 Å and its highest filled level lies about 1.8 eV above the valence band); O3, 0.11 eV higher (its largest move is Si's 0.16 Å and its highest filled level lies about 1.8 eV above the valence band); O1, 0.21 eV higher (its largest move is F's 0.22 Å and its highest filled level lies about 2.7 eV above the valence band)."]}, "run_times": {"this_property": ["The learned potential PET-OMat, relaxations of a supercell with a vacancy (87 atoms, 4 defect positions): 2.0 min on 16 vCPUs (AMD EPYC).", "r²SCAN relaxation in a fixed cell, 5 runs (8 k-points): from 39 s (87 atoms, 7 steps) to 64 s (87 atoms, 6 steps) on 16 vCPUs (Intel Xeon), summing to 4.2 min.", "r²SCAN single point, 16 runs: from 17 s (87 atoms, 8 k-points) to 2.0 min (87 atoms, 8 k-points, spin-polarised) on 16 vCPUs, summing to 13 min.", "r²SCAN single point (44 atoms, 16 k-points): 20 s on 4 vCPUs (Intel Xeon).", "Together these used 5.1 vCPU-hours.", "Its runs, timed or not, include those on the perfect crystal, but not any shared ones behind its element's energy."]}}